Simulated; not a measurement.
{"formula": "Mg2Ni3In2", "space_group": "R-3m", "property": "Bader charges", "method": {"name": "r²SCAN, with Bader's analysis of the density", "program": "our DFT code", "known_error": "In our tests on over 100 crystals, our DFT code's and VASP's mean charges of an element differed by 0.01 e in the median, and by about 0.3 e at most, in perchlorates, where our DFT code's match a calculation with all the electrons."}, "notes": ["A Bader charge is not an oxidation state: in a salt it's usually smaller, and in an alloy it also counts how the atoms share the space.", "Our own script averages the atoms' charges, and gives any maximum of the density on a bond between two like atoms of a non-metal or metalloid to those atoms.", "Electrons between the atoms, as in an electride, count as an atom's unless the density has a maximum there."], "caution": "The crystal's structure or ground state is in some doubt; see the notes after the results.", "values": {"mean_charges_e": {"Mg": 1.56, "Ni": -1.09, "In": 0.07}, "mean_basin_volumes_Å3": {"Mg": 5.7, "Ni": 19.3, "In": 21.6}}, "structure": {"cell": {"a": 4.327, "c": 20.773}, "sites": [["Mg", "6c", 0, 0, 0.3769], ["Ni", "3a", 0, 0, 0], ["Ni", "6c", 0, 0, 0.2539], ["In", "6c", 0, 0, 0.126]], "relaxed_in": "r²SCAN", "starting_structure": "a calculated one from the Alexandria database"}, "ground_state": {"method": "r²SCAN", "program": "our DFT code", "energy_above_hull_meV_per_atom": 30, "magnetic_order": "none"}, "notes_on_the_results": {"notes": ["The remaining notes are on the crystal's structure and ground state.", "Another structure of this formula, one built by analogy with a form of Mg₂Ni₃Sn₂, in space group R3m, lies 27 meV per atom below the crystal."]}, "run_times": {"this_property": ["Our DFT code, r²SCAN single point with Bader charges (7 atoms, 864 k-points): 28 s on 4 vCPUs (Intel Xeon)."]}}